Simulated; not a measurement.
{"formula": "Ag2Al2TeS3", "space_group": "C2", "property": "point defect", "of": {"defect": "S on Al's site"}, "method": {"name": "r²SCAN supercell at one k-point, searched from several starting structures in PBEsol, corrected for its size, and set against HSE06's band edges", "program": "VASP 6.6.1, with our DFT code for the band edges and the permittivity, and pydefect 0.10.1 for the correction"}, "notes": ["Charges from +3 to −3 were calculated, in a supercell of 48 atoms whose images lie 10.7 Å apart. There, at one mean-value k-point, away from Γ, VASP relaxed 32 defect structures with PBEsol, and then, with r²SCAN, the best at each charge that the defect held. A relaxation stops, often at its first step in the second functional, once it is predicted to gain under 4 meV more in the first or 8 meV in the second, and that gain is counted. One that runs out of steps may have up to 50 meV left. The size correction (after Kumagai and Oba) uses a static permittivity of 8.0 to 8.7 by axis.", "The remaining notes are on the crystal's structure and ground state.", "r²SCAN puts Cu's and Ag's filled d levels too high, so such a compound's gap is typically 0.6 to 1.1 eV too narrow, and can close."], "caution": "Some of these results are doubtful; see the notes after them.", "values": {"host_band_gap_eV": 2.6, "stable_charges": null, "transition_levels": [{"charges": "+2/+1", "above_valence_band_eV": null, "below_conduction_band_eV": null}, {"charges": "+1/0", "above_valence_band_eV": null, "below_conduction_band_eV": null}, {"charges": "0/-1", "above_valence_band_eV": 1.04, "below_conduction_band_eV": 1.55}, {"charges": "-1/-3", "above_valence_band_eV": 2.12, "below_conduction_band_eV": 0.47}], "formation_energy_with_fermi_level_at_valence_band_top_eV": {"+2": 2.66, "+1": null, "0": 3.8, "-1": 4.84, "-2": 7.02, "-3": 9.09}, "formation_energy_with_fermi_level_in_mid_gap_eV": 3.55, "growth_for_these_energies": {"favours_the_defect": "most", "chemical_potentials_from_elements_at_0_K_eV": {"S": -0.77, "Al": -1.95}, "in_equilibrium_with": ["the phases into which the crystal would decompose, in its place", "elemental Te", "solid Ag₂Te from our own calculations", "solid Al₂S₃ from the Materials Project", "solid AgAlS₂ from the Materials Project"]}, "opposite_growth": {"chemical_potentials_from_elements_at_0_K_eV": {"S": -1.32, "Al": -1.13}, "in_equilibrium_with": ["the phases into which the crystal would decompose, in its place", "elemental Ag", "solid Ag₂Te from our own calculations", "solid Al₂S₃ from the Materials Project", "solid AgAlTe₂ from the Materials Project"], "adds_to_formation_energy_eV": 1.36}, "unpaired_electrons": {"+2": 1, "+1": 0, "0": 1, "-1": 0, "-3": 0}, "capture_of_a_carrier": {"charge_before": 0, "captures": "electron", "zero_phonon_line_eV": 1.55, "relaxation_energy_eV": 0.42, "mean_phonon_energy_meV": 28, "huang_rhys_factor": null, "classical_barrier_to_nonradiative_capture_eV": null, "emission_peak_if_radiative_eV": 1.13, "emission_width_at_300_K_eV": 0.36}}, "structure": {"cell": {"a": 12.043, "b": 5.796, "c": 6.028, "beta": 117.45}, "sites": [["Ag", "4c", 0.1412, 0, 0.8708], ["Al", "4c", 0.1313, 0.544, 0.3967], ["Te", "2a", 0, 0.3008, 0], ["S", "2b", 0, 0.7446, 0.5], ["S", "4c", 0.2496, 0.2874, 0.6989]], "relaxed_in": "r²SCAN", "starting_structure": "a calculated one from the Open Quantum Materials Database"}, "ground_state": {"method": "r²SCAN", "program": "our DFT code", "energy_above_hull_meV_per_atom": 49, "magnetic_order": "none"}, "notes_on_the_results": {"notes": ["Aligned by the mean electrostatic potential, HSE06's valence-band top lies 0.45 eV below r²SCAN's, and its conduction-band bottom 0.09 eV above r²SCAN's, whose gap is 2.06 eV with the supercell's settings. These values leave out spin–orbit coupling, which narrows the ground state's gap by 0.05 eV. Unless it is said below, a deep level stays put while those edges move, so its depth changes by that edge's shift.", "The level (−1/−3) takes more than one electron at once, but there the charge −2 lies 0.05 eV higher, so near that a negative U isn't shown.", "At a charge of +2, with one unpaired electron and 57% of the atoms' spin on two S, it has 1 S at 2.06 Å and 1 Te at 2.47 Å, where Al had 3 S at 2.27 Å and 1 Te at 2.59 Å (of which 2 S are now 2.97 to 3.71 Å away), and lies 0.5 Å off the site, and one S atom has moved 1.4 Å away from the defect's site, and one S and one Te have formed a bond of 2.54 Å. At a charge of +1, it has 1 S at 2.08 Å and 1 Te at 2.57 Å, where Al had 3 S at 2.27 Å and 1 Te at 2.59 Å (of which 2 S are now 2.62 to 2.68 Å away), and lies 0.4 Å off the site. At a charge of 0, with one unpaired electron and 48% of the atoms' spin on two S, it has 1 S at 2.11 Å and 1 Te at 2.52 Å, where Al had 3 S at 2.27 Å and 1 Te at 2.59 Å (of which 2 S are now 2.70 to 3.04 Å away), and lies 0.7 Å off the site. At a charge of −1, it has 2 S at 2.29 to 2.51 Å and 1 Te at 2.49 Å, where Al had 3 S at 2.27 Å and 1 Te at 2.59 Å (of which 1 S is now 3.34 Å away), and lies 1.0 Å off the site. At a charge of −3, it has 1 S at 2.10 Å and 1 Al at 2.20 Å, where Al had 3 S at 2.27 Å and 1 Te at 2.59 Å (of which 1 Te is now 3.43 Å away and 2 S are now 3.02 to 3.58 Å away), and lies 1.8 Å off the site, and one S atom has moved 1.0 Å away from the defect's site.", "At a charge of +3 it or the atoms near it can rearrange, but the best such structure that was found seems to miss being stable by 0.33 eV (which isn't settled) where it comes nearest: it has 2 S at 2.14 Å and 1 Te at 2.59 Å, where Al had 3 S at 2.27 Å and 1 Te at 2.59 Å (of which 1 S is now 3.83 Å away), and lies 0.3 Å off the site, and one S atom has moved 1.4 Å away from the defect's site, and one S and one Te have formed a bond of 2.52 Å.", "These energies put the crystal 49 meV per atom above its competing phases of other formulas, so it is taken as level with them, which narrows the chemical potentials' range or fixes them.", "At a charge of 0 the defect can capture an electron from the conduction-band bottom, which frees 1.55 eV. The atoms then move, by 4.6 amu^½ Å in mass-weighted distance, and give 0.42 eV to phonons, so the emission peaks at 1.13 eV. Of that relaxation, 0.09 eV is the correction for the cell's size, mostly for the ions' polarisation beyond it. The motion and its forces are only those within the cell. By the forces that set off that motion, the phonons' mean energy is 28 meV. That makes the band 0.25 eV wide at half its height in the cold, and 0.36 eV at 300 K. The classical barrier to capture and the Huang–Rhys factor are too sensitive to the small forces that were left on the initial structure to be given. Any error in HSE06's gap passes into these energies. Stiff modes rule the phonons' mean energy, so a Huang–Rhys factor made from it would be a lower bound. In our tests in GaN, this method's emission peaks were 0.15 to 0.9 eV too low.", "At a charge of −3 at least one starting structure didn't settle, or rearranged the whole cell, and is left out.", "This method gives each carrier all of its band edge's move from r²SCAN to HSE06, or none of it, though a carrier may really take a part. Carriers that several atoms near the defect share are given none, which may leave the calculated state too low at a charge of +3, +2, +1, 0 and −2. So the energy at a charge of +3 or +1 turns on that, and isn't settled. That leaves the list of stable charges and the levels (+2/+1) and (+1/0) unsettled.", "These numbers aren't settled, and are only for information. The charges that came out stable are +2, +1, 0, −1 and −3. With the Fermi level at the valence-band top, the formation energy came out at 2.98 eV at a charge of +3 and 3.12 eV at +1. Counted from the valence-band top, the runs put the level (+2/+1) at 0.47 eV and the level (+1/0) at 0.68 eV.", "The size correction reaches 2.0 eV, so the energy at a charge of −3 is less sure. Only the nearest neighbours are listed, so longer bonds may be left out. HSE06 often makes so wide a gap too narrow, by a few tenths of an eV or, in the widest, by over 2 eV, so levels may lie further from one edge or both than is given, and one just inside the true gap may be missed. The edges' error also passes into the formation energies of charged states, and of those with a shallow or localised carrier."], "on_the_method": {"known_error": "This sort of defect wasn't checked systematically, but donors' levels deeper than 0.1 eV were 0.4 eV from measured ones on average, and anion vacancies' 0.6 eV; formation energies were 0.5 eV off for Schottky and Frenkel pairs, nearly all in halides, and a like calculation of neutral oxygen vacancies was 0.8 eV off."}}, "run_times": {"this_property": ["Our DFT code, r²SCAN single point (8 atoms, 60 k-points): 9 s on 4 vCPUs (AMD EPYC).", "Our DFT code, HSE06 single point with band energies (8 atoms, 60 k-points, bands at 3 k-points): 64 s on 16 vCPUs (AMD EPYC).", "Our DFT code, r²SCAN single point with band energies (8 atoms, 5×5×5 k-mesh, bands at 4 k-points): 18 s on 4 vCPUs (AMD EPYC).", "Our DFT code, r²SCAN DFPT Γ-point phonons, permittivity and Born charges with their ground state (8 atoms, 96 k-points, further k-points of its own for the field's response): 30 s on 16 vCPUs (AMD EPYC).", "pydefect, finite-size charge corrections, 45 runs: 2 to 3 s each on 4 vCPUs, summing to 1.7 min.", "Its runs, timed or not, include those on the perfect crystal, and any on an element, but not those behind its hull of competing phases."]}}